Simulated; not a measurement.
{"formula": "KInP2S7", "space_group": "C2", "property": "refractive index and optical absorption", "method": {"name": "r²SCAN by independent particles, moved to HSE06's gap, without excitons, local fields, phonons or spin–orbit coupling", "program": "dft", "known_error": "In our tests on 54 crystals with direct gaps over 1.2 eV, it missed the refractive index measured below the gap by 3% on average, while Abbe numbers were about a quarter too high, and absorption near the edge was often only half the measured."}, "notes": ["Local fields, which are strong in a molecule or a molecular ion, would lower the index most along its bonds, and can halve the birefringence.", "The onsets share the error of HSE06's gap. In our tests on 150 semiconductors to which it gave 1 to 4 eV, HSE06 missed the measured gap by 0.3 eV on average, and was up to about 1 eV too narrow in ionic ones.", "The remaining notes are on the crystal's structure and ground state.", "The gap in r²SCAN is typically 20 to 30% too narrow, by our tests."], "values": {"refractive_index_at_long_wavelengths": 2.19, "electronic_permittivity": 4.8, "refractive_index_at_589_nm": 2.29, "refractive_index_at_589_nm_by_polarisation": {"perpendicular to the ab plane": 2.23, "along b": 2.31, "along a": 2.34}, "birefringence_at_long_wavelengths": 0.082, "birefringence_at_589_nm": 0.11, "abbe_number": 15, "onset_of_direct_absorption_at_1_per_μm_eV": 3.36, "onset_above_band_gap_eV": 0.16, "onset_of_direct_absorption_at_10_per_μm_eV": 3.68, "direct_absorption_at_589_nm_per_μm": 0, "efficiency_of_an_ideal_solar_cell_0.5_μm_thick_by_direct_absorption_percent": 2.1}, "structure": {"cell": {"a": 8.796, "b": 10.097, "c": 6.415, "beta": 98.08}, "sites": [["K", "2a", 0, 0, 0], ["In", "2b", 0, 0.5846, 0.5], ["P", "4c", 0.2003, 0.2471, 0.586], ["S", "2b", 0, 0.1257, 0.5], ["S", "4c", 0.1493, 0.4095, 0.748], ["S", "4c", 0.1726, 0.6248, 0.2072], ["S", "4c", 0.197, 0.772, 0.6721]], "relaxed_in": "r²SCAN", "starting_structure": "a measured one from the Crystallography Open Database"}, "measured": ["The measured optical gap is 2.4 ± 0.1 eV, at room temperature, by diffuse reflectance, on a powder, taken here to be of the form with space group C2 (Cropek et al., Crystals, 2022).", "A measured optical gap includes the effect of vibrations, which usually narrow it, by as much as 1 eV in the widest gaps. The exciton's binding lowers it too, and only some calculations include that. It can lie above a calculated one where the gap is indirect or forbidden, or where it is read from a Tauc plot, which depends on the kind of transition that is assumed."], "ground_state": {"method": "r²SCAN", "program": "dft", "energy_above_hull_meV_per_atom": 0, "magnetic_order": "none"}, "notes_on_the_results": {"notes": ["Every transition is moved up by 0.68 eV, which makes the least direct gap 3.20 eV, as in HSE06. That is also its band gap.", "The transition across r²SCAN's least direct gap, at Γ, is weak: its Kane energy 2|p|²/m is 0.17 eV, as a mean over polarisations. The first transition at that point whose mean Kane energy is 1 eV or more lies 0.83 eV higher.", "Some polarisation reaches 1 per μm at 3.23 eV, and at 3.41 eV all of them do, a spread of 0.18 eV. The first polarisation lies at 18° from c and the last at 40° from c, 22° apart.", "Up to 10 eV, the mean ε₂, smoothed, has peaks of 6.3 at 5.9 eV and 7.9 at 8.4 eV."]}, "run_times": {"this_property": ["HSE06 single point with band energies (11 atoms, 36 k-points, bands at 7 k-points): 30 s on 16 vCPUs (AMD EPYC).", "r²SCAN single point with independent-particle optics, 2 runs (11 atoms, 75 k-points): 26 s (1 k-point for the optics, 23 empty bands) and 4.1 min (52 empty bands) on 4 vCPUs (AMD EPYC).", "Together these used 26 vCPU-minutes."]}}